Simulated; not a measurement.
{"formula": "CsScIn2I6", "space_group": "R3", "property": "orbital make-up of the electronic states", "method": {"name": "r²SCAN+rVV10, with Löwdin's projections of the states", "program": "our DFT code", "known_error": "In our tests on 61 crystals, our DFT code and VASP agreed within 0.05 eV on a centre and 1 point on a share nine times in ten, but another choice of orbitals often changes a share by 10 to 60% of itself, and typically moves a centre by 0.1 eV, or by 0.3 for an early metal's d and 0.7 for a metal's p."}, "notes": ["Our DFT code projects the states on free atoms' orbitals, made orthogonal by Löwdin's method, and our own script averages over energy, so counts and shares are approximate.", "A shell's centre is the mean energy of the middle 80% of its filled states, over all its element's atoms, and its marks are the means around their 10% and 90% points. Its count includes its share of the bonds, so a formally empty shell has one too.", "Energies are from the valence-band top, and states are counted down to −17 eV. A shell may have gaps between its marks, so its centre is a mean and needn't be a level. Weight in a distant band can pull a mark far out, and the centre too.", "The shares of the highest filled and the lowest empty state are means over any states that are degenerate with them. Those within 0.3 eV can differ, since a flatter band nearby can outweigh that state.", "The rest of the states lies in shells that aren't named, such as most elements' outer s, or in no orbital, as between the atoms. Most metals' empty p shells aren't projected on, so their neighbours' counts and shares take in part of that weight.", "The empty d shell of Cs isn't projected on, so the other atoms' shares take in part of that weight.", "The d shell of Sc is wide enough to take in part of the neighbours' states, so its weight in the filled states can be too high.", "These states are calculated without spin–orbit coupling, which would split Cs 5p, I 5p and In 5p.", "The remaining notes are on the crystal's structure and ground state.", "The gap of a halide in r²SCAN+rVV10 is typically 25 to 35% too narrow, by our tests."], "values": {"filled_shells": {"Cs 5p": {"electrons_per_atom": 6.0, "centre_eV": -8.78, "lower_mark_eV": -8.8, "upper_mark_eV": -8.8}, "Sc 3d": {"electrons_per_atom": 1.6, "centre_eV": null, "lower_mark_eV": null, "upper_mark_eV": -1.2}, "In 5s": {"electrons_per_atom": 1.9, "centre_eV": -3.16, "lower_mark_eV": -5.2, "upper_mark_eV": -0.5}, "In 5p": {"electrons_per_atom": 1.1, "centre_eV": null, "lower_mark_eV": null, "upper_mark_eV": -1.7}, "I 5p": {"electrons_per_atom": 5.4, "centre_eV": -2.53, "lower_mark_eV": -4.0, "upper_mark_eV": -1.4}}, "shares_within_0.3_eV_of_the_valence_band_top_percent": {"I 5p": 48, "In 5s": 40, "Sc 3d": 8, "In 5p": 2, "the rest": 2}, "shares_within_0.3_eV_of_the_conduction_band_bottom_percent": {"Sc 3d": 84, "I 5p": 8, "In 5p": 5, "In 5s": 1, "the rest": 3}, "shares_of_the_highest_filled_state_percent": {"I 5p": 47, "In 5s": 40, "Sc 3d": 11, "the rest": 2}, "shares_of_the_lowest_empty_state_percent": {"Sc 3d": 84, "In 5p": 8, "I 5p": 4, "the rest": 4}}, "structure": {"cell": {"a": 8.29, "c": 22.859}, "sites": [["Cs", "3a", 0, 0, 0], ["Sc", "3a", 0, 0, 0.4889], ["In", "3a", 0, 0, 0.3029], ["In", "3a", 0, 0, 0.8241], ["I", "9b", 0.0534, 0.7475, 0.4116], ["I", "9b", 0.0592, 0.3704, 0.2266]], "relaxed_in": "r²SCAN+rVV10", "starting_structure": "a calculated one from the Alexandria database"}, "ground_state": {"method": "r²SCAN+rVV10", "program": "our DFT code", "energy_above_hull_meV_per_atom": 89, "magnetic_order": "none"}, "notes_on_the_results": {"notes": ["Part of Sc 3d lies far down, among the s bands, which pull its lower mark down to −7.5 eV, and can pull its centre too, which comes out at −2.85 eV, so neither is given as a value.", "Part of In 5p lies far down, among the s bands, which pull its lower mark down to −12.7 eV, and can pull its centre too, which comes out at −4.45 eV, so neither is given as a value.", "The highest energy at which Cs 5p holds most of the states is −8.75 eV, and the next band begins 3.30 eV above that."]}, "run_times": {"this_property": ["Our DFT code, r²SCAN+rVV10 single point with density of states (10 atoms, 4×4×4 k-mesh, 8×8×8 k-mesh for the density of states): 71 s on 16 vCPUs (Intel Xeon)."]}}